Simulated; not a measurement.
{"formula": "Li3FeF6", "space_group": "Pna2_1", "property": "magnetic ground state among collinear orders", "method": {"name": "r²SCAN+U (U = 2.5 eV on Fe)", "program": "dft", "known_error": "On oxides and halides with a U in our tests, it told rightly whether a magnet has a net moment or is an antiferromagnet in 158 of 184, missed measured ordered moments by 0.3 μB on average, and gave an order to 10 of 11 that really have none. Its competing phases and elements may have used one too. Put on one zero, their energies agreed within 0.13 meV per atom in nine of ten, but about one magnetic run in fifty ended in another state."}, "notes": ["The moments are spins alone, and a site's is that within a sphere whose radius is about 0.4 of its atom's shortest bond.", "A label such as F1 counts that element's sites, in the structure's order.", "In our tests on five chlorides and bromides, the gap in r²SCAN with a U was up to 1.5 eV too narrow. We have tested no fluoride, whose gap may be several eV too narrow."], "caution": "Some of these results are doubtful; see the notes after them.", "structure": {"cell": {"a": 9.52, "b": 8.434, "c": 5.003}, "sites": [["Li", "4a", 0.1026, 0.0524, 0], ["Li", "4a", 0.1247, 0.6373, 0.4916], ["Li", "4a", 0.1489, 0.4481, 0.9979], ["Fe", "4a", 0.1287, 0.2587, 0.4985], ["F", "4a", 0.0095, 0.4187, 0.675], ["F", "4a", 0.0205, 0.0918, 0.656], ["F", "4a", 0.0228, 0.2556, 0.1679], ["F", "4a", 0.2305, 0.4409, 0.3512], ["F", "4a", 0.2412, 0.2659, 0.819], ["F", "4a", 0.2489, 0.6092, 0.8155]], "relaxed_in": "r²SCAN+U (U = 2.5 eV on Fe)", "starting_structure": "a calculated one from the Materials Cloud three-dimensional crystals database, as copied in the data set Massive Atomic Diversity"}, "values": {"magnetic_order": "ferromagnetic", "kind_of_order_is_decided_in_this_method": false, "net_moment_μB_per_formula_unit": 5.0, "magnetisation_T": 0.58, "site_moments_μB": {"Fe": 4.08, "F1": 0.08, "F2": 0.1, "F3": 0.09, "F4": 0.08, "F5": 0.09, "F6": 0.09}, "list_of_orders": [{"order": "parallel spins", "energy_meV_per_magnetic_atom": 0}, {"order": "spins opposed in all of the Fe–Fe pairs at 4.76 Å, none at 5.00 Å and none at 5.37 Å", "energy_meV_per_magnetic_atom": 0.2}, {"order": "spins opposed in all of the Fe–Fe pairs at 4.76 Å, none at 5.00 Å and half at 5.37 Å", "energy_meV_per_magnetic_atom": 0.2}, {"order": "spins opposed in half of the Fe–Fe pairs at 4.76 Å, none at 5.00 Å and none at 5.37 Å", "energy_meV_per_magnetic_atom": 0.2}]}, "ground_state": {"method": "r²SCAN+U", "program": "dft", "energy_above_hull_meV_per_atom": 0}, "notes_on_the_results": {"notes": ["By their coarse meshes of k-points, the list's energies can be several meV off.", "The lowest orders that were compared lie within 1 meV per magnetic atom of each other, so in this method the crystal would order only below about 10 K, if at all, unless other pairs of spins couple more strongly.", "The magnetic order is undecided, since the lowest states are too close to rank with confidence. One of them has opposed spins and no net moment, and the values are for another.", "This is the lowest state found from 14 collinear starts. The list's distances and energies, per Fe, are from rougher runs with fewer k-points, on the structure relaxed from parallel spins. With the full k-points, and relaxed only where that promised a gain, the best other state of short period lies 0.2 meV per Fe higher. An order that turns over less often, as with two layers up and two down, lies closer to parallel spins, at +0.2 meV per Fe with the full k-points, but isn't counted as the best other state. The gap depends on the order: in r²SCAN+U and on the same k-points, another state, with opposed spins and no net moment, has a gap that is 0.05 eV wider. The list leaves out further states, from +0.2 up."]}}